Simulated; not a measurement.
{"formula": "TiNbO4", "space_group": "Cm", "property": "magnetic ordering temperature, exchange couplings and magnons", "method": {"name": "r²SCAN+U (U = 1.4 eV on Ti) fit to collinear orders' energies, with a classical Monte Carlo", "program": "The DFT code and UppASD 6.0.2", "known_error": "On oxides and fluorides with a U it was mostly too low, and came within a quarter of the measured ordering temperature for 7 of 9 in our first test but only 1 of 11 in a second, where it gave 0.1 to 2 times the measured one, and it was far too high for a ferromagnetic iodide."}, "notes": ["These values belong to the calculated collinear order, which may well not be the real one, and another order would have others.", "The couplings are from the energies of collinear orders, with the relaxed crystal held. 10 runs were made, in cells of up to 36 atoms. The k-meshes have 50 to 60 points.", "They are fitted to E = −Σ J e·e over pairs of unit vectors, so a positive J favours parallel spins. There are 5 couplings, out to 9.0 Å, which take in those of longer bonds. They have as many terms as there are energies, so nothing tests the fit.", "The model leaves out anisotropy, which can hold a collinear order against a small gain.", "The Curie–Weiss temperature is much rougher than an ordering temperature, and can have the wrong sign where couplings compete.", "A coupling's neighbours are the number of such pairs that an atom of its first site has, on average.", "With the same couplings, quantum spins S would have mean-field and Curie–Weiss temperatures (S + 1)/S times as large as these classical ones.", "With a U the couplings and magnons may still be too strong. Classical spins order too low, which can hide that in the temperature.", "An element's sites are numbered as they come in the structure.", "The remaining notes are on the crystal's structure and ground state.", "r²SCAN+U can choose the wrong magnetic order, or give one to a crystal that really has none.", "A U can give moments to a compound with one d electron that really has none, as it does the metal SrVO₃, and VO₂, whose ions really pair."], "caution": "Some of these results are doubtful; see the notes after them.", "structure": {"cell": {"a": 9.013, "b": 6.693, "c": 7.34, "beta": 114.04}, "sites": [["Ti", "2a", 0, 0, 0], ["Ti", "2a", 0.0253, 0, 0.5323], ["Ti", "2a", 0.3361, 0, 0.8514], ["Nb", "2a", 0.3507, 0, 0.3555], ["Nb", "2a", 0.6659, 0, 0.6626], ["Nb", "2a", 0.68, 0, 0.1699], ["O", "2a", 0.1009, 0, 0.8149], ["O", "2a", 0.2364, 0, 0.544], ["O", "2a", 0.4452, 0, 0.1577], ["O", "2a", 0.5768, 0, 0.8822], ["O", "2a", 0.7672, 0, 0.4767], ["O", "2a", 0.9038, 0, 0.2194], ["O", "4b", -0.0061, 0.2832, 0.5157], ["O", "4b", 0.1651, 0.1996, 0.1744], ["O", "4b", 0.3421, 0.3012, 0.8527]], "relaxed_in": "r²SCAN+U (U = 1.4 eV on Ti)", "starting_structure": "a calculated one from the Alexandria database"}, "values": {"neel_temperature_K": null, "mean_field_temperature_K": null, "curie_weiss_temperature_K": -22, "model_keeps_the_order": false, "magnon_bandwidth_meV": null, "mean_spins_with_what_they_induce_μB": {"Ti3": 1.0}, "chief_couplings": [{"pair": "Ti3–Ti3", "distance_Å": 5.61, "neighbours": 4, "spins": "half opposed", "J_meV": -0.02}, {"pair": "Ti3–Ti3", "distance_Å": 6.69, "neighbours": 2, "spins": "opposed", "J_meV": -0.25}, {"pair": "Ti3–Ti3", "distance_Å": 7.34, "neighbours": 2, "spins": "opposed", "J_meV": -2.32}, {"pair": "Ti3–Ti3", "distance_Å": 7.64, "neighbours": 4, "spins": "half opposed", "J_meV": -0.01}, {"pair": "Ti3–Ti3", "distance_Å": 9.01, "neighbours": 2, "spins": "parallel", "J_meV": -0.2}]}, "ground_state": {"method": "r²SCAN+U", "program": "dft", "energy_above_hull_meV_per_atom": 24, "magnetic_order": "antiferromagnetic"}, "notes_on_the_results": {"notes": ["All of one atom's couplings add up to: Ti3 +4.74 meV. In such a sum each counts as positive where it favours this order. In the model, parallel spins lie 5.2 meV per spin above this order, with the structure held.", "Cooled in UppASD, the model ends in a spiral or canted state, 0.40 meV per spin below this order. That gain is 14.5% of the cooled state's energy. In that state the Ti3–Ti3 pairs at 5.61 Å that are opposed in this order have a mean cosine of 0.00, and the Ti3–Ti3 pairs at 9.01 Å that are parallel in this order have a mean cosine of −1.00.", "In a classical Monte Carlo (UppASD) the cooled state orders at 11 K, against 21 K in mean field. Since that state isn't the collinear order that was calculated, neither of its temperatures is given as a value.", "The remaining notes are on the crystal's structure and ground state.", "The crystal lies 24 meV per atom above another structure of this formula, one from Alexandria in space group C2/m."]}, "run_times": {"this_property": ["r²SCAN+U single point, 10 runs (36 atoms, spin-polarised): from 41 s (50 k-points) to 2.0 min (60 k-points) on 16 vCPUs, summing to 11 min.", "UppASD, classical Heisenberg Monte Carlo temperature scan with the model's ground state (2 spins and 14 couplings per cell, supercells of some thousands of spins): 35 s on 16 vCPUs (AMD EPYC).", "Together these used 3.1 vCPU-hours."]}}